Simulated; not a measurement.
{"formula": "ScVAu4", "space_group": "P4/mmm", "property": "plasma frequency and Fermi velocity", "method": {"name": "r²SCAN", "program": "The DFT code and BoltzTraP2 26.3.1", "known_error": "In our tests on 28 metals, its plasma frequencies missed the measured ones by 13% in the median and were mostly too high, most of all in the magnets Fe and FeSn, at 1.7 and 2.6 times the measured."}, "notes": ["BoltzTraP2 interpolated the bands from 432 irreducible k-points. The sums over the Fermi surface are at 300 K, without spin–orbit coupling, averaged over magnetic domains. The plasma frequency is Drude's, unscreened. All electrons are taken to have one mean free path λ, which isn't calculated. Correlations that make electrons heavier are left out.", "These are the figures of the magnetic order that is given, and can change much with that order.", "The remaining notes are on the crystal's structure and ground state.", "r²SCAN can give a metal moments that are too large, or that the real one lacks, and can choose the wrong order."], "caution": "The crystal's structure or ground state is in some doubt; see the notes after the results.", "structure": {"cell": {"a": 3.486, "c": 8.632}, "sites": [["Sc", "1a", 0, 0, 0], ["V", "1d", 0.5, 0.5, 0.5], ["Au", "2g", 0, 0, 0.3404], ["Au", "2h", 0.5, 0.5, 0.1685]], "relaxed_in": "r²SCAN", "starting_structure": "a calculated one from the Open Quantum Materials Database"}, "values": {"plasma_frequency_eV": 3.27, "rms_fermi_velocity_1e5_m_per_s": 5.65, "resistivity_times_mean_free_path_1e-16_ohm_m2": 29.9, "lowest_plasma_frequency_eV": 2.04, "highest_plasma_frequency_eV": 3.74, "resistivity_times_mean_free_path_along_best_axis_1e-16_ohm_m2": 23.9, "resistivity_times_mean_free_path_along_worst_axis_1e-16_ohm_m2": 60.0}, "ground_state": {"method": "r²SCAN", "program": "dft", "energy_above_hull_meV_per_atom": 2, "magnetic_order": "antiferromagnetic"}, "notes_on_the_results": {"notes": ["The plasma frequency is 3.74 eV in the ab plane and 2.04 along c, with a root mean square of 3.27. On their own k-mesh, these sums have 0.22 states per eV and atom at the Fermi level.", "The resistivity times λ is 23.9 × 10⁻¹⁶ Ω m² in the ab plane and 60.0 along c, with a harmonic mean of 29.9.", "The remaining notes are on the crystal's structure and ground state.", "In its magnetic order, a distortion strains the crystal by up to 1.7%, which is averaged out in the structure that is given."]}, "run_times": {"this_property": ["r²SCAN single point with band energies, 5 runs (12 atoms, 400 k-points, spin-polarised): from 25 s (bands at 70 k-points) to 64 s (bands at 320 k-points) on 16 vCPUs (AMD EPYC), summing to 3.8 min.", "BoltzTraP2, band interpolation and Boltzmann transport, 3 runs (12 atoms, 12 bands): from 8 s (70 irreducible k-points) to 11 s (175 irreducible k-points) on 4 vCPUs (AMD EPYC), summing to 28 s.", "Together these used 63 vCPU-minutes."]}}